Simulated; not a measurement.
{"series": "Permittivity and gap: anatase TiO₂ with 1 M for Ti and 1 interstitial M in 8 formula units, in the lowest arrangement found, stress-free", "what_changes": "M", "about": "These values are gathered from the members' own records, and the series may have further members that aren't given here. A pair of members is compared in the methods that have both. The methods disagree on it if two put it in opposite orders, each by more than any stated margin, and it's otherwise too close to tell if one is within that margin. Signs are counted likewise. A percentage is null where the mean size is within the margin. Agreement between methods doesn't show that they're right.", "quantities": [{"quantity": "1000 over the mean static permittivity", "methods_and_checks": ["DFT in VASP at 0 K, in small ordered cells, from structures that the learned potential PET-MAD proposed. Each functional has its own relaxations. A ferroelectric cell's permittivity is that of one frozen domain. So a dopant or strain that makes it more polar can lower it here, and yet raise it at room temperature, by bringing the Curie point nearer. No such permittivity has a check against measurements. Of the checks against measurements that bear on such cells, r²SCAN+rVV10 passed 1 and missed 3, as the members' records say. It missed the check of changes with doping and alloying. A doped cell is one arrangement in one shape of cell, either of which can decide the sign of a change."], "members": [{"member": "Be", "note": "As the cell repeats, its added Be atoms form endless rows of sites under 4 Å apart. By formal charges, its ions' shifts give a polarisation in µC/cm² of 19 in r²SCAN+rVV10, 18.4 in PBEsol and 17.7 in the LDA. Its own record lists a doubt.", "r²SCAN+rVV10": 23.3, "PBEsol": 21.4, "LDA": 25.4}, {"member": "Mg", "note": "As the cell repeats, its added Mg atoms form endless rows of sites under 4 Å apart. By formal charges, its ions' shifts give a polarisation in µC/cm² of 8.4 in r²SCAN+rVV10, 8.6 in PBEsol and 8.9 in the LDA. Its own record lists a doubt.", "r²SCAN+rVV10": 25.3, "PBEsol": 24.1, "LDA": 24.3}, {"member": "Zn", "note": "As the cell repeats, its added Zn atoms form endless rows of sites under 4 Å apart. By formal charges, its ions' shifts give a polarisation in µC/cm² of 9.2 in r²SCAN+rVV10, 9.6 in PBEsol and 9.6 in the LDA. Its own record lists a doubt.", "r²SCAN+rVV10": 23.7, "PBEsol": 22.0, "LDA": 23.1}], "agreement": {"margin": 0.4, "all methods": {"on_each_member's_sign": {"agree": 3, "disagree": 0}, "on_each_pair's_order": {"agree": 1, "disagree": 2}}, "PBEsol against r²SCAN+rVV10": {"on_each_member's_sign": {"agree": 3, "disagree": 0}, "on_each_pair's_order": {"agree": 2, "disagree": 0, "too_close_to_tell": 1}, "mean_difference": -1.6, "mean_absolute_difference_as_percent_of_the_mean_size": 6.6, "mean_absolute_difference_in_changes_between_members_as_percent_of_their_mean_size": 35.0}, "LDA against r²SCAN+rVV10": {"on_each_member's_sign": {"agree": 3, "disagree": 0}, "on_each_pair's_order": {"agree": 1, "disagree": 1, "too_close_to_tell": 1}, "mean_difference": 0.167, "mean_absolute_difference_as_percent_of_the_mean_size": 5.1, "mean_absolute_difference_in_changes_between_members_as_percent_of_their_mean_size": 155.0}}}, {"quantity": "the permittivity between fields of ±1 MV/cm along the most polarisable axis", "methods_and_checks": ["DFT in VASP at 0 K, in small ordered cells, from structures that the learned potential PET-MAD proposed. Each functional has its own relaxations. Of the checks against measurements that bear on such cells, r²SCAN+rVV10 passed none and missed 1, as the members' records say. A doped cell is one arrangement in one shape of cell, either of which can decide the sign of a change."], "members": [{"member": "Be", "note": "As the cell repeats, its added Be atoms form endless rows of sites under 4 Å apart. Its own record lists a doubt.", "r²SCAN+rVV10": 54.9, "PBEsol": 59.6, "LDA": 49.0}, {"member": "Mg", "note": "As the cell repeats, its added Mg atoms form endless rows of sites under 4 Å apart. Its own record lists a doubt.", "r²SCAN+rVV10": 44.8, "PBEsol": 47.0, "LDA": 46.9}, {"member": "Zn", "note": "As the cell repeats, its added Zn atoms form endless rows of sites under 4 Å apart. Its own record lists a doubt.", "r²SCAN+rVV10": 49.2, "PBEsol": 54.1, "LDA": 50.3}], "agreement": {"margin": 1.5, "all methods": {"on_each_member's_sign": {"agree": 3, "disagree": 0}, "on_each_pair's_order": {"agree": 2, "disagree": 0, "too_close_to_tell": 1}}, "PBEsol against r²SCAN+rVV10": {"on_each_member's_sign": {"agree": 3, "disagree": 0}, "on_each_pair's_order": {"agree": 3, "disagree": 0}, "mean_difference": 3.93, "mean_absolute_difference_as_percent_of_the_mean_size": 7.9, "mean_absolute_difference_in_changes_between_members_as_percent_of_their_mean_size": 26.7}, "LDA against r²SCAN+rVV10": {"on_each_member's_sign": {"agree": 3, "disagree": 0}, "on_each_pair's_order": {"agree": 2, "disagree": 0, "too_close_to_tell": 1}, "mean_difference": -0.9, "mean_absolute_difference_as_percent_of_the_mean_size": 6.1, "mean_absolute_difference_in_changes_between_members_as_percent_of_their_mean_size": 79.2}}}, {"quantity": "the gap, in eV", "methods_and_checks": ["DFT in VASP at 0 K, in small ordered cells, from structures that the learned potential PET-MAD proposed. Each functional has its own relaxations, but for the hybrids and any G₀W₀, which are on the r²SCAN+rVV10 structures. Of the checks against measurements that bear on such cells, HSE06 passed 1 and missed none, as the members' records say. A doped cell is one arrangement in one shape of cell, either of which can decide the sign of a change."], "members": [{"member": "Be", "note": "As the cell repeats, its added Be atoms form endless rows of sites under 4 Å apart. Its own record lists a doubt.", "r²SCAN+rVV10": 2.39, "PBEsol": 2.01, "LDA": 1.99, "HSE06": 3.5, "dielectric-dependent hybrid": 3.48}, {"member": "Mg", "note": "As the cell repeats, its added Mg atoms form endless rows of sites under 4 Å apart. Its own record lists a doubt.", "r²SCAN+rVV10": 2.44, "PBEsol": 2.1, "LDA": 1.94, "HSE06": 3.59, "dielectric-dependent hybrid": 3.61}, {"member": "Zn", "note": "As the cell repeats, its added Zn atoms form endless rows of sites under 4 Å apart. Its own record lists a doubt.", "r²SCAN+rVV10": 2.44, "PBEsol": 2.07, "LDA": 1.94, "HSE06": 3.6, "dielectric-dependent hybrid": 3.53}], "agreement": {"margin": 0.02, "all methods": {"on_each_member's_sign": {"agree": 3, "disagree": 0}, "on_each_pair's_order": {"agree": 0, "disagree": 2, "too_close_to_tell": 1}}, "PBEsol against r²SCAN+rVV10": {"on_each_member's_sign": {"agree": 3, "disagree": 0}, "on_each_pair's_order": {"agree": 2, "disagree": 0, "too_close_to_tell": 1}, "mean_difference": -0.363, "mean_absolute_difference_as_percent_of_the_mean_size": 15.0, "mean_absolute_difference_in_changes_between_members_as_percent_of_their_mean_size": 80.0}, "LDA against r²SCAN+rVV10": {"on_each_member's_sign": {"agree": 3, "disagree": 0}, "on_each_pair's_order": {"agree": 0, "disagree": 2, "too_close_to_tell": 1}, "mean_difference": -0.467, "mean_absolute_difference_as_percent_of_the_mean_size": 19.3, "mean_absolute_difference_in_changes_between_members_as_percent_of_their_mean_size": 200.0}, "HSE06 against r²SCAN+rVV10": {"on_each_member's_sign": {"agree": 3, "disagree": 0}, "on_each_pair's_order": {"agree": 2, "disagree": 0, "too_close_to_tell": 1}, "mean_difference": 1.14, "mean_absolute_difference_as_percent_of_the_mean_size": 47.0, "mean_absolute_difference_in_changes_between_members_as_percent_of_their_mean_size": 100.0}, "dielectric-dependent hybrid against r²SCAN+rVV10": {"on_each_member's_sign": {"agree": 3, "disagree": 0}, "on_each_pair's_order": {"agree": 2, "disagree": 0, "too_close_to_tell": 1}, "mean_difference": 1.12, "mean_absolute_difference_as_percent_of_the_mean_size": 46.1, "mean_absolute_difference_in_changes_between_members_as_percent_of_their_mean_size": 160.0}}}]}